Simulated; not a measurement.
{"formula": "Ca2V2O7", "space_group": "P-1", "property": "band gap under pressure", "method": {"name": "r²SCAN, from cells of slightly less and more volume with the shape and atoms relaxed, at 0 K", "program": "dft", "known_error": "In our tests of r²SCAN on nine mostly stiff crystals without moments, the gap's dE/d ln V was on average 1.0 eV from the measured one and its dE/dP 7 meV per GPa, though a soft crystal's error per GPa can be many times that."}, "notes": ["The remaining notes are on the crystal's structure and ground state.", "In our tests on thirteen oxides of pentavalent V, the gap in r²SCAN was from 13% narrower than the measured one to 30% wider, and more often wider."], "caution": "Some of these results are doubtful; see the notes after them.", "values": {"gap_slope_with_pressure_meV_per_GPa": 12.2, "gap_slope_with_log_volume_eV": -0.84, "least_direct_gap_slope_with_log_volume_eV": -0.72, "hydrostatic_bulk_modulus_GPa": 69.2}, "structure": {"cell": {"a": 6.661, "b": 6.942, "c": 7.023, "alpha": 85.83, "beta": 63.81, "gamma": 82.68}, "sites": [["Ca", "2i", 0.236, 0.448, 0.2374], ["Ca", "2i", 0.244, 0.841, 0.8293], ["V", "2i", 0.2246, 0.9492, 0.3447], ["V", "2i", 0.3021, 0.3335, 0.7337], ["O", "2i", 0.0384, 0.9045, 0.63], ["O", "2i", 0.1402, 0.1809, 0.9214], ["O", "2i", 0.1555, 0.4465, 0.6036], ["O", "2i", 0.2547, 0.7861, 0.1711], ["O", "2i", 0.3643, 0.5061, 0.8603], ["O", "2i", 0.3886, 0.1294, 0.2379], ["O", "2i", 0.4524, 0.8, 0.4364]], "relaxed_in": "r²SCAN", "starting_structure": "a calculated one from the Materials Project"}, "ground_state": {"method": "r²SCAN", "program": "dft", "energy_above_hull_meV_per_atom": 0, "band_gap_eV": 3.23, "magnetic_order": "none"}, "notes_on_the_results": {"notes": ["With 2% less and more volume (steps of 0.02 in ln V), and the shape and atoms relaxed, the pressure changes by +1.35 and −1.42 GPa, which is a bulk modulus of 69.2 GPa. Each 1% of volume changes a by 0.26%, b by 0.45% and c by 0.39%, and the angles too.", "The r²SCAN gap changes by +14 meV when squeezed and by −20 meV when stretched, so dE/d ln V is −0.84 eV and dE/dP is 12.2 meV per GPa.", "The least direct gap changes by +12 meV when squeezed and by −17 meV when stretched, so its dE/d ln V is −0.72 eV and its dE/dP is 10.3 meV per GPa.", "A slope of under 1 eV in the volume is within the method's error, so even its sign is unsure."]}, "run_times": {"this_property": ["r²SCAN relaxation in a fixed cell, 11 runs (22 atoms, 150 k-points): from 69 s (7 steps) to 3.6 min (8 steps) on 16 vCPUs, summing to 26 min.", "r²SCAN single point with band energies, 3 runs (22 atoms, 36 k-points): from 8 s (bands at 70 k-points) to 14 s (bands at 38 k-points) on 16 vCPUs, summing to 32 s.", "Together these used 7.0 vCPU-hours."]}}